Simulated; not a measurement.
{"formula": "In6S7", "space_group": "P2_1/m", "property": "relaxed structure and ground state", "method": {"name": "rev-vdW-DF2", "program": "VASP 6.6.1", "in_general": "The crystal is relaxed with density functional theory in VASP, a plane-wave PAW code, using rev-vdW-DF2, a nonlocal van der Waals functional, with spin. DFT starts from a learned potential's guess (PET-MAD or PET-OMat) where that lies near the starting structure, and from the starting structure too where the guess goes far. A few collinear magnetic orders are tried wherever a moment survives, and the relaxation keeps the starting symmetry unless such an order lowers it. All this is at 0 K, for perfectly ordered crystals, without zero-point energy, spin–orbit coupling or a Hubbard U. VASP gives the energies, forces and stresses, and our own optimiser moves the atoms and the cell, with the stress corrected for the finite cutoff."}, "structure": {"cell": {"a": 9.16, "b": 3.914, "c": 17.244, "beta": 101.76}, "sites": [["In", "2e", 0.0219, 0.25, 0.1048], ["In", "2e", 0.0631, 0.25, 0.6205], ["In", "2e", 0.3263, 0.25, 0.9684], ["In", "2e", 0.4642, 0.25, 0.7739], ["In", "2e", 0.6459, 0.25, 0.4538], ["In", "2e", 0.8152, 0.25, 0.6904], ["S", "2e", 0.1168, 0.25, 0.8439], ["S", "2e", 0.1636, 0.25, 0.4926], ["S", "2e", 0.247, 0.25, 0.2253], ["S", "2e", 0.5364, 0.25, 0.091], ["S", "2e", 0.5548, 0.25, 0.591], ["S", "2e", 0.7579, 0.25, 0.3248], ["S", "2e", 0.8314, 0.25, 0.9684]], "relaxed_in": "rev-vdW-DF2", "starting_structure": "a measured one from the Crystallography Open Database", "before_relaxation": {"space_group": "P2_1/m", "cell": {"a": 9.09, "b": 3.887, "c": 17.192, "beta": 101.95}, "sites": [["In", "2e", 0.0213, 0.25, 0.1044], ["In", "2e", 0.0662, 0.25, 0.6214], ["In", "2e", 0.3281, 0.25, 0.9682], ["In", "2e", 0.4704, 0.25, 0.7747], ["In", "2e", 0.6447, 0.25, 0.4535], ["In", "2e", 0.8181, 0.25, 0.6889], ["S", "2e", 0.1174, 0.25, 0.8461], ["S", "2e", 0.1654, 0.25, 0.4947], ["S", "2e", 0.2403, 0.25, 0.2283], ["S", "2e", 0.5359, 0.25, 0.0895], ["S", "2e", 0.5562, 0.25, 0.5906], ["S", "2e", 0.7563, 0.25, 0.3257], ["S", "2e", 0.8311, 0.25, 0.9675]]}}, "values": {"volume_Å3_per_atom": 23.28, "density_g_per_cm3": 5.01, "formation_energy_eV_per_atom": -0.581, "band_gap_eV": 0.13, "least_direct_gap_eV": 0.13, "magnetic_order": "none"}, "measured": ["Measured at an unlisted temperature: a = 9.090 Å, b = 3.887 Å, c = 17.192 Å and β = 101.95° (Hogg and Duffin, Acta Crystallographica 23, 111, 1967; COD 2310405). The relaxed volume is 1.9% larger. In the measured cell, the relaxed fractional coordinates put every atom within 0.09 Å of its measured place."], "notes_on_the_results": {"notes": ["Relaxed In₆S₇: space group P2_1/m, 26 atoms in the primitive cell, 23.28 Å³ per atom, 5.01 g/cm³", "Neighbours: In1, In3 and In5 have 6 S at 2.55 to 2.81 Å [InS₆ octahedron, angles 84 to 98°]. In2 has 5 S (1 at 2.56, 2 at 2.60 and 2 at 3.21 Å) and 1 In at 2.78 Å [1 more S at 3.78 Å]. In4 has 8 S at 3.04 to 3.63 Å [1 more S at 4.24 Å]. In6 has 3 S (2 at 2.57 and 1 at 2.64 Å) and 1 In at 2.78 Å [InS₃, with angles of 95 and 99°]. S1 has 5 In (3 at 2.57 to 2.59 and 2 at 3.41 to 3.63 Å). S2 and S3 have 5 In (3 at 2.56 to 2.66 and 2 at 3.21 to 3.29 Å). S4 and S6 have 5 In (3 at 2.55 to 2.64 and 2 at 3.04 to 3.07 Å). S5 has 5 In (4 at 2.64 to 2.69 and 1 at 3.42 Å). S7 has 5 In (1 at 2.63, 2 at 2.78 and 2 at 2.81 Å).", "Formation energy: −0.581 eV per atom, from tetragonal In (space group I4/mmm) and orthorhombic S₈ (space group Fddd).", "Magnetism: no moments survive from a start with parallel spins.", "Band gap (rev-vdW-DF2): 0.13 eV, direct, at the zone-boundary point k = (0, 0, 0.5). Here k is in the reciprocal axes of the conventional cell."]}, "run_times": {"this_calculation": ["The learned potential PET-MAD, first guess at the structure, which DFT may not use (26 atoms): 12 s on 4 vCPUs (Intel Xeon).", "VASP, rev-vdW-DF2 single point (26 atoms, 8 k-points, spin-polarised, light settings): 3.8 min on 32 vCPUs (AMD EPYC).", "The learned potential PET-OMat, finite-difference Hessian to precondition DFT's relaxation, 2 runs (26 atoms): 12 to 19 s each on 4 vCPUs (AMD EPYC).", "VASP, rev-vdW-DF2 relaxation, 2 runs (26 atoms): 10 min (36 k-points, 3 steps) and 42 min (16 k-points, 5 steps) on 32 vCPUs (AMD EPYC).", "VASP, rev-vdW-DF2 single point with band energies (26 atoms, 36 k-points, bands at 99 k-points): 34 min on 32 vCPUs (Intel Xeon).", "Together these used 48 vCPU-hours."]}}